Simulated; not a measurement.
{"title": "A matched pair for the selective deposition of HfO₂: Hf(NMe₂)₄, with no inhibitor, on W(110) and on H-terminated SiC", "precursor": "Hf(NMe₂)₄ [tetrakis(dimethylamido)hafnium]", "series": ["Selective deposition: Hf(NMe₂)₄ [tetrakis(dimethylamido)hafnium], with no inhibitor, on two surfaces. The first is bare W(110), and the second is each member in turn"], "method": "Plane-wave PAW DFT, on periodic slabs. Learned potentials quenched any glass and proposed the poses and paths, and r²SCAN+rVV10 refined the lowest, so it gives the structures, bond lengths and charges. The other functionals' energies are single points on those structures, with hybrids only where the slab has a gap. A lower pose or path may exist, and only a few sorts of first reaction were searched.", "known_errors": "Such calculations failed our test of whether they predict a measured selectivity. A kinetic rule, which we fixed beforehand, turned their energies into a call of growth on one surface, on the other, or with no selectivity. It was right for 22 of 50 published cases (44%), where always saying “no selectivity” is right for 25. Of the 25 selective cases it got 6 and had 3 backwards, and it called 9 of the other 25 selective. Where all the functionals agreed it was right for 19 of 38. On 24 further cases it got 11, as does that same guess. This tests the slabs, the energies and that rule together, and says nothing of any one energy's accuracy. The simpler comparisons of rates that are given here weren't tested themselves, and neither they nor the methods' agreement should be read as a forecast of whether or where a film grows. Each surface is one small, ideal patch, which is taken to stay as it is. A rate is that of the most reactive site that was found, however scarce, so a face with few such sites can seem as reactive as one with many. Steps, grain boundaries, dirt, later reactions, the precursor's decomposition in the gas and the growth of nuclei are left out, so a ratio of first steps' rates isn't a film's selectivity. This method's transition states missed our check against measurements: r²SCAN+rVV10 put 18 of 19, mostly of small molecules on silicon and metals, lower against the gas than experiments do, and was off by 0.38 eV on average (76% of their mean size, or 3.7 decades in a rate at 250 °C), and rev-vdW-DF2 by 0.30 eV (59%). A second check judged r²SCAN+rVV10's mean errors by pass marks that we fixed beforehand. Its measurements are mostly of small molecules, and its desorptions mostly of weakly bound ones, near 200 K. The 55 free-energy barriers to desorption from metals were 22% off, mostly too high, which passes, but is no better than guessing one value for all (rev-vdW-DF2 was 30% off, mostly too low, and misses). Without Au and Ag r²SCAN+rVV10's error is 32%, which would miss. The 31 on bare oxides and graphite were 18% off, which passes (rev-vdW-DF2 was 29% off, and misses). The 20 prefactors of desorption were 1.5 decades off, mostly too high, which only just passes, but is no better than guessing one value for all. The 16 free-energy barriers to a first reaction on metals were 26% off, mostly too low, which misses (rev-vdW-DF2 was 26% off, mostly too low, and misses). The 14 free-energy barriers to a layer's decomposition on metals were 51% off, mostly too high, which misses, and is no better than guessing one value for all (rev-vdW-DF2 was 50% off, and misses). The worst was four times too high, in a perfect layer that left its fragments no free site, and 3 more layers gave no value. The 10 chances that a precursor reacts at a collision were 4.2 decades off, too high in 8, which misses, and is no better than guessing one value for all (rev-vdW-DF2 was 4.0 decades off, too high in 8, and misses). About half of those references are our estimates from the dose that saturates a face, whereas the calculation is for its best site. The 12 chances that H₂ or CH₄ reacts at a collision with a metal were 1.6 decades off, too high in 12, which passes (rev-vdW-DF2 was 1.0 decades off, too high in 10, and passes). The 43 full layers' densities were 27% off, which misses. On metals the outcome was right for 42 of 43 molecules that react on heating, and 18 of 27 that leave whole, which misses. Another 5 of its slowest cases hadn't ended. No rate was checked for a precursor of Mo, Ru or Hf, on a native oxide, or for any precursor on a layer.", "definitions": "Energies are electronic ones, in eV, with no zero-point term. A binding energy, a top and a reaction energy count from the surface and the molecule apart, and are negative where they lie lower. A reaction's top is its highest saddle, or what stands in for one, and its products may lie higher still. Its barrier is that top above the whole molecule's bound state, as it's given. No barrier was searched between that state and the gas or a path's start, so the desorption barrier is taken as the binding's size. A reaction's values are those of the site where its path was followed, and its product may lie lower at another. A table of the fastest reaction's rates takes each method's own fastest at each temperature. A star marks what is bound to the surface, and ·H a molecule or ligand that has taken up a hydrogen.", "rates": {"about": "Rates are by transition-state theory, from each named method's energies on r²SCAN+rVV10's structures, with a value for each temperature. The spread is the range of the methods' logarithms. rev-vdW-DF2 and optB88-vdW are close kin, so their agreement shows little. Gases are ideal, with their translation, rigid rotation, symmetry number and spin. Calculated vibrations are r²SCAN+rVV10's harmonic ones, of the whole molecule and of the surface's light atoms that it engages. A small imaginary one counts as real, and any under 50 cm⁻¹ is raised to that. Estimated vibrations come from a rule of ours, which turns a gas's rigid motions into soft vibrations and is fitted to calculated ones, so their prefactors are only typical ones. On 919 calculated states, most of them outside that fit, it misses the free energy's thermal part by 12% on average (about 13-fold in a rate at 280 °C), and by far more with bulky ligands, so it's shifted to match a like calculated state where there is one. Every site is taken to cover 0.2 nm², to match the calculated one, to ignore its neighbours and to trap each molecule that strikes it while it's empty. Desorption follows from that by detailed balance. “At once” marks a constant over kT/h, about 10¹³ s⁻¹, where this theory fails and no spread is given. A reaction's rate is how fast an unreacted site is converted for good, if that were its only reaction. A product can fall back until its by-product leaves, or until a further step uses it up, which is assumed to take a second. Only the time that a site spends unreacted is counted, so a rate can exceed that step's. An H atom that splits off an arriving molecule on a metal is assumed not to return. The rate includes the wait for a molecule, so it can't exceed the collisions, and methods that all reach that limit may still differ on the barrier. Tunnelling, other conformers and a weakly bound molecule's free gliding are left out, so the spread isn't the whole error. These are single steps on an ideal face, and not rates of growth.", "celsius": [150, 250, 350], "pressures_Pa": {"precursor": 10}}, "surfaces": {"W(110)": {"is": "bare W(110)", "work_function_eV": {"r²SCAN+rVV10": 4.99}}, "H-terminated SiC": {"is": "4H-SiC(0001), with one H on each top Si atom", "note": "It ends on a hexagonally stacked bilayer, which is one of this polytype's two sorts of terrace.", "slab's_band_edges_from_the_vacuum_eV": {"r²SCAN+rVV10": {"highest_filled": -6.14, "lowest_empty": -3.3}, "HSE06-D3(BJ)": {"highest_filled": -6.51, "lowest_empty": -3.08}}}}, "precursor_on_the_clean_surfaces": {"W(110)": {"cell": "1.13 nm², 64 atoms before the gas, 3×3 k-points and 510 eV", "whole_molecule": {"held_by": "3 bonds between its Hf and the face's W and 3 bonds between its N and the face's W", "shortest_distances_Å": {"its Hf to the face's W": 2.97, "its N to the face's W": 2.3}, "its_most_stretched_bond": "Hf–N, by 7%", "bader_charge_of_the_bound_molecule_e": -0.37, "binding_energy_eV": {"r²SCAN+rVV10": -4.02, "rev-vdW-DF2": -3.41, "optB88-vdW": -3.36, "spread": "0.66 eV (16%)"}, "vibrations": "calculated", "desorption": {"log10_prefactor_per_second_at_250_C": 23.8, "log10_rate_constant_per_second": {"r²SCAN+rVV10": [-23.7, -14.6, -8.5], "rev-vdW-DF2": [-16.6, -3.6], "optB88-vdW": [-15.9, -8.3, -3.2]}}}, "fastest_reaction_by_r²SCAN+rVV10_at_250_C": {"equation": "Hf(NMe₂)₄ → C₈H₂₃HfN₄* + H*, by C–H scission", "sort": "scission of one of its C–H bonds", "lengths_at_its_top_Å": {"C–H, parting": 1.48}, "bader_charge_of_the_gas's_atoms_at_its_end_e": -1.24, "reaction_energy_eV": {"r²SCAN+rVV10": -4.89, "rev-vdW-DF2": -4.13, "optB88-vdW": -3.96, "spread": "0.93 eV (19%)"}, "vibrations": "calculated", "log10_prefactor_per_second_at_250_C": 13.2}, "other_reactions": [{"equation": "Hf(NMe₂)₄ → Hf(NMe₂)₃* + NMe₂*", "doubts": ["Some of these results are doubtful; see the notes after them."], "r²SCAN+rVV10": {"reaction_energy_eV": -4.24}, "notes_on_the_results": {"doubts": ["At 250 °C its product mostly falls back.", "One of its bonds parts where no saddle was located, so its saddle is that of another stage."]}}]}, "H-terminated SiC": {"cell": "0.98 nm², 120 atoms before the gas, 1×1 k-points and 510 eV", "whole_molecule": {"held_by": "no bond or hydrogen bond, going by distances", "shortest_distances_Å": {"its H to the face's H": 2.32}, "bader_charge_of_the_bound_molecule_e": -0.01, "binding_energy_eV": {"r²SCAN+rVV10": -0.59, "rev-vdW-DF2": -0.56, "optB88-vdW": -0.83, "HSE06-D3(BJ)": -0.8, "ωB97M-V": -0.74, "spread": "0.27 eV (46%)"}, "vibrations": "calculated", "desorption": {"log10_rate_constant_per_second": {"r²SCAN+rVV10": ["at once", "at once", "at once"], "rev-vdW-DF2": ["at once", "at once", "at once"], "optB88-vdW": [12.1, "at once"], "HSE06-D3(BJ)": [10.8, 12.4, "at once"], "ωB97M-V": [11.4, 12.9, "at once"]}}}, "fastest_reaction_by_r²SCAN+rVV10_at_250_C": {"equation": "Si–H* + Hf(NMe₂)₄ → Si–Hf(NMe₂)₃* + HNMe₂", "doubts": ["Some of these results are doubtful; see the notes after them."], "sort": "exchange of its NMe₂ with the face's Si–H", "lengths_at_its_top_Å": {"Si–H, parting": 3.18, "H–N, forming": 1.03, "Hf–Si, forming": 3.37}, "reaction_energy_with_the_by_product_in_the_gas_eV": {"r²SCAN+rVV10": 0.38, "rev-vdW-DF2": 0.35, "optB88-vdW": 0.19, "HSE06-D3(BJ)": -0.05, "ωB97M-V": 0.16, "spread": "0.43 eV (113%)"}, "vibrations": "calculated and estimated", "log10_prefactor_per_second_at_250_C": 9.9, "notes_on_the_results": {"doubts": ["A constrained structure stands in for its transition state, so its rate is rough."]}}, "other_reactions": [{"equation": "Si–H* + Hf(NMe₂)₄ → Si–NMe₂* + HfH(NMe₂)₃", "r²SCAN+rVV10": {"reaction_energy_with_the_by_product_in_the_gas_eV": 0.81}}]}}, "comparison": {"about": "These are calculated steps on ideal slabs, and no forecast of whether or where a film grows, even where the methods agree. A rule that we built on such steps called 22 of 50 published cases of selective deposition rightly (44%), where always saying “no selectivity” gets 25. What follows comes from the same states as the rates above. The precursor's uptake is how often an empty site gains it for at least a second. Where the bound molecule stays that long, every collision is assumed to count, less any that a calculated saddle before that state turns back. Otherwise it's the collisions times the chance of its likeliest reaction that leaves its central atom there. It has a range where a product can fall back or carry that atom off, or where the whole molecule, if it ignored its neighbours, would fill most sites but leaves within a second, as the further step that uses that state up takes a second or no time. Where r²SCAN+rVV10 has a by-product leave within that second, its calculated exit is the further step, and gives no range.", "log10_of_the_precursor's_uptake_on_W(110)_over_that_on_H-terminated SiC": {"rev-vdW-DF2": [15.1, 14.0, 13.2], "optB88-vdW": [12.3, 11.8, 11.3]}, "at_250_C": "By r²SCAN+rVV10, on W(110) the precursor binds by 4.0 eV and stays, and is assumed to be taken up at every collision, which is an upper limit, as any barrier on its way in is left out. On H-terminated SiC the precursor is taken up by reacting (Si–H* + Hf(NMe₂)₄ → Si–Hf(NMe₂)₃* + HNMe₂), at very roughly 10^-9 s⁻¹. On H-terminated SiC the top is no saddle, so the rate is rough. Its calculated uptake is at least tenfold faster on W(110) by all 3 methods."}, "run_times": {"about": "Measured hours of all the calculations that this pair draws on, most of which other records share. A card is a GPU.", "programs": ["dft", "dft", "PET-MAD-S 1.6.0", "simple-dftd3 1.7"], "r²SCAN+rVV10": {"core_hours": 370.32}, "rev-vdW-DF2": {"core_hours": 18.43}, "optB88-vdW": {"core_hours": 15.66}, "HSE06-D3(BJ)": {"core_hours": 11.51}, "ωB97M-V": {"core_hours": 21.69, "card_hours": 0.01}, "searches, and other runs": {"core_hours": 120.53, "card_hours": 0.06}}}